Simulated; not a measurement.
{"step": "AlBrI2* → AlI2* + Br*", "face": "Al₃Ti(110)", "about": "Part of a network of reactions for the thermal atomic layer deposition of Al3Ti on itself. The slab was cut from the crystal at rev-vdW-DF2's lattice (a = 3.833, c = 8.610 Å), and is 8.1 Å thick, with its lowest 57% of atoms held and Al outermost. In rev-vdW-DF2 it had the lowest surface energy of 23 endings of 9 low-index faces that aren't polar, each in its smallest cell, at chemical potentials midway between those of the film's equilibria with its two neighbouring solids. In rev-vdW-DF2's tests of this slab with Cl, CO and an adatom, a finer k-mesh than the energies' moved an energy of adsorption by up to 0.03 eV (1.9%), a wider cell (where the site was the same) by 0.007 eV (0.5%), and more held layers by 0.07 eV (4.5%), where the percentages are of those energies' mean size.", "method": "Plane-wave PAW DFT in our DFT code. rev-vdW-DF2 made the structures and vibrations, from starts that learned potentials proposed, and r²SCAN+rVV10, optB88-vdW and RPBE are single points on those structures. optB88-vdW is close kin to rev-vdW-DF2, so their agreement shows little, and RPBE has no dispersion, so it binds large fragments too weakly. A star marks what is adsorbed. Each fragment is alone in its cell on a clean face, where a film that grows is crowded and rough. Energies are electronic, with no zero-point energy unless they say so. The slab is Al66Ti18, with its lowest 48 atoms held, in a cell of 1.40 nm² by 25 Å, with a dipole correction. Its k-mesh is 2×2 shifted for structures and 3×3 shifted for energies, which are extrapolated from a Gaussian smearing of 0.2 eV. Each energy had a search for lower electronic states. rev-vdW-DF2's also tested for a magnet, and the other methods have spin only where it found one. Wavenumbers are with the slab held still, so by the reduced mass the stretch of a bond to one of its atoms is too low, by up to about half where that atom is much the lighter. Reactants and products are each at their lowest found, and apart, from runs that aren't among those timed here. Free molecules and solids were relaxed in rev-vdW-DF2 too, in cells and meshes of their own, and each method has one cutoff for them and the slab. Atoms count as bonded within 1.22 times the sum of their covalent radii plus 0.1 Å, and hollows of different stacking aren't told apart.", "search": "The learned potential PET-MAD began 18 scans and 40 guesses with the bonds half made, and refined the lowest, which it also tried at 24 other places. Another learned potential climbed from 32 copies of the lowest tops. DFT tried 1 of the lowest paths, and a lower one may exist. Moves between sites and conformers are taken to be faster than the step. One calculator jumped between all these structures, which is the likely cause of any warning on its trajectory's energy.", "known_errors": ["Against 15 barriers of small molecules on Ru, Rh, Ir and NiAl, derived from measurements (three are those of functionals that match molecular beams, one of them RPBE), the mean absolute error was 0.41 eV (46% of the mean size) in rev-vdW-DF2, 0.50 (55%) in r²SCAN+rVV10, 0.35 (39%) in optB88-vdW and 0.16 (18%) in RPBE. On average rev-vdW-DF2 put the 7 from the gas 0.56 eV (77%) too low, the 5 splittings on the surface 0.29 eV (31%) too low and the 3 recombinations 0.28 eV (22%) too high. In rev-vdW-DF2, 29 differences between them of over 0.2 eV (0.87 on average) were 58% off, and 86% had the right sign. So rev-vdW-DF2 missed our pass mark (0.2 eV and 25%, with differences under 50% off and 85% right in sign). RPBE met it. Trends between faces are barely tested. No measured case had a halogen, a precursor or a large ligand, or was on Mo or a silicide.", "In all 26 whole reactions that were checked against tabulated enthalpies (of metal halides, carbonyls and RuO₄), all four methods put the way from the gaseous precursor to the film too far uphill, by a mean 1.6 to 1.9 eV a molecule (47% to 57% of the mean size). Their spread doesn't show this error, and how it's shared among the steps is unknown.", "A random 162 steps were searched again on PET-MAD alone, about three times as hard and from another seed. In rev-vdW-DF2 its top was over 0.1 eV lower (about 14% of a typical barrier) in 24, and that much higher in 11. Only 10 of the lower ones were converged saddles that lead to the products, and those were at most 0.5 eV lower.", "As a test of the program alone, VASP made r²SCAN+rVV10 single points on the same structures for 1099 steps of smaller fragments without spin. Its barriers differed from our DFT code's by a mean 0.004 eV (0.6% of their mean size), and by at most 0.03."], "outcome": "The top is a saddle that was converged on DFT's forces, with a negative curvature along its mode. DFT relaxations from its two sides gave the structures before and after it. Those could stop at 0.05 eV/Å, so either may be a shelf and no true minimum.", "top_above_the_reactants_eV": {"rev-vdW-DF2": 0.09, "r²SCAN+rVV10": 0.1, "optB88-vdW": 0.08, "RPBE": 0.08, "range": "0.02 eV, of values near zero (0.02 eV without RPBE)"}, "top_above_the_free_molecule_eV": {"rev-vdW-DF2": -2.28, "r²SCAN+rVV10": -2.32, "optB88-vdW": -2.24, "RPBE": -1.26, "range": "1.06 eV, 52% of their mean size (0.08 eV without RPBE)", "signs": "agree"}, "reaction_energy_eV": {"rev-vdW-DF2": 0.05, "r²SCAN+rVV10": 0.03, "optB88-vdW": 0.04, "RPBE": -0.06, "range": "0.11 eV, of values near zero (0.02 eV without RPBE)", "signs": "differ, but only by RPBE's"}, "rates": {"about": "By transition-state theory, at kT/h over the highest in free energy of the top and the two sides, with no tunnelling, diffusion or count of equivalent paths. Where two fragments meet, a constant is per site, and is to be multiplied by both coverages. The adsorbate's atoms vibrate harmonically on a rigid slab, with imaginary modes and those under 50 cm⁻¹ raised to that, which understates the entropy of what is loosely bound.", "°C": [200, 300, 400], "forward": {"rev-vdW-DF2_zero_point_change_to_the_top_eV": -0.01, "rev-vdW-DF2_prefactor_over_the_top_at_300_°C_per_s": "2.8e+12", "log10_rate_constant_per_s": {"rev-vdW-DF2": [11.6, 11.8, 11.9], "r²SCAN+rVV10": [11.5, 11.7, 11.8], "optB88-vdW": [11.6, 11.8, 11.9], "RPBE": [11.7, 11.8, 11.9], "range": [0.2, 0.1, 0.1], "range_without_RPBE": [0.1, 0.1, 0.1]}}, "backward": {"rev-vdW-DF2_zero_point_change_to_the_top_eV": 0.0, "rev-vdW-DF2_prefactor_over_the_top_at_300_°C_per_s": "1.7e+12", "log10_rate_constant_per_s": {"rev-vdW-DF2": [11.9, 11.9, 12.0], "r²SCAN+rVV10": [11.6, 11.7, 11.8], "optB88-vdW": [11.8, 11.9, 12.0], "RPBE": [10.8, 11.1, 11.2], "range": [1.1, 0.8, 0.8], "range_without_RPBE": [0.3, 0.2, 0.2]}}, "from_the_gas": {"about": "Of an ideal gas that is trapped at every collision, and then either leaves or takes this step, on 15 sites a nm².", "collisions_per_site_and_s_at_10_Pa": [4300.0, 3900.0, 3600.0], "log10_chance_per_collision": {"rev-vdW-DF2": [0.0, 0.0, 0.0], "r²SCAN+rVV10": [0.0, 0.0, 0.0], "optB88-vdW": [0.0, 0.0, 0.0], "RPBE": [0.0, 0.0, 0.0], "range": [0.0, 0.0, 0.0], "range_without_RPBE": [0.0, 0.0, 0.0]}}}, "in_rev-vdW-DF2": {"apart": {"AlBrI2*": "Al to 4 Al and 1 Ti; Br to 1 Al; I to 1 Al (×2)", "AlI2*": "Al to 4 Al and 1 Ti; I to 1 Al (×2)", "Br*": "Br to 2 Al"}, "along_the_path": {"before": {"eV_against_the_top_on_the_structures_mesh": -0.08, "parting_Al1–Br2_Å": 2.54, "bonded": "Al to 4 Al and 1 Ti; Br to 1 Al; I to 1 Al (×2)"}, "top": {"eV_against_the_top_on_the_structures_mesh": 0.0, "parting_Al1–Br2_Å": 3.08, "bonded": "Al to 4 Al and 1 Ti; Br to 2 Al; I to 1 Al (×2)"}, "after": {"eV_against_the_top_on_the_structures_mesh": -0.06, "parting_Al1–Br2_Å": 3.7, "bonded": "Al to 4 Al and 1 Ti; Br to 2 Al; I to 1 Al (×2)"}}, "at_the_top": {"bonds_to_the_slab_Å": {"Al1–Ti(s)": [2.6], "Al1–Al(s)": [2.87, 2.9, 2.92, 2.93], "Br2–Al(s)": [2.49, 3.01], "I3–Al(s)": [2.97], "I4–Al(s)": [2.89]}, "own_bonds_Å": {"Al1–I3": 2.66, "Al1–I4": 2.69}, "bader_charge_e": -1.35, "bader_charges_e": {"Al1": 0.79, "Br2": -0.76, "I3": -0.69, "I4": -0.69}, "work_function_eV": {"clean": 4.3, "with_it": 4.62}, "d_band_centre_of_the_bonded_atoms_when_clean_eV": 1.23, "largest_move_of_a_slab_atom_Å": 0.1, "wavenumbers_cm-1": "45i 23 33 36 52 64 73 94 124 153 278 296", "structure_Å": "Al1 0.00 0.00 1.34; Br2 -2.20 -1.91 2.36; I3 1.65 -1.38 2.91; I4 -1.02 1.94 2.91; Ti(s) 0.04 0.00 -1.26; Al(s) -1.33 -2.19 0.04; Al(s) 1.42 2.16 -0.05; Al(s) 1.45 -2.19 0.06; Al(s) -1.37 2.21 0.06; Al(s) -4.05 -2.15 -0.01"}}, "notes": ["No barrier was sought between the gas and its adsorbed state."], "run_times": ["a search for a fragment's poses with the learned potential PET-MAD (88 atoms): 548 s on 16 vCPUs (Intel Xeon).", "a search for a step's saddles with the learned potential PET-MAD (88 atoms): 1,307 s on 16 vCPUs (Intel Xeon).", "rev-vdW-DF2 search for a saddle and its ends in our DFT code, with the learned potential PET-MAD choosing the steps (88 atoms): 1,030 s on 16 vCPUs (Intel Xeon).", "rev-vdW-DF2 relaxation of a slab in our DFT code (84 atoms): 22 s on 16 vCPUs (AMD EPYC).", "rev-vdW-DF2 single point on a slab in our DFT code, with a search for lower electronic states, 3 runs (84 to 88 atoms): 16 to 228 s each on 16 vCPUs (AMD EPYC).", "r²SCAN+rVV10 single point on a slab in our DFT code, with a search for lower electronic states, 2 runs (84 to 88 atoms): 87 to 182 s each on 16 vCPUs (AMD EPYC).", "optB88-vdW single point on a slab in our DFT code, with a search for lower electronic states, 2 runs (84 to 88 atoms): 23 to 132 s each on 16 vCPUs (AMD EPYC, Intel Xeon).", "RPBE single point on a slab in our DFT code, with a search for lower electronic states, 2 runs (84 to 88 atoms): 21 to 31 s each on 16 vCPUs (AMD EPYC).", "searches for saddles and their ends with a learned potential, and not DFT (88 atoms): 7 s on one shared H100.", "rev-vdW-DF2 force constants of an adsorbate by finite differences in our DFT code (88 atoms): 855 s on 16 vCPUs (Intel Xeon)."]}